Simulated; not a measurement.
{"formula": "CsHgScI6", "space_group": "C2", "property": "relaxed structure and formation energy", "method": {"name": "r²SCAN+rVV10", "program": "our DFT code"}, "notes": ["A learned potential took the relaxation's first steps, and DFT finished it. No distortion of lower symmetry was looked for, except any that an order of spins or orbitals brings, so the crystal may be unstable against one.", "The values with spin–orbit coupling rest on a further run, with no atom moved. All the others leave it out. In our tests on six compounds, our DFT code and VASP differed by 0.01 eV per atom on average in the coupling's effect on the formation energy.", "The hull is built from a list of measured and predicted phases of these elements, in the same method. Most of those were relaxed by a learned potential and then loosely by DFT, which in a few left the potential's cell as it was.", "In our tests the cohesive energies of 22 transition metals missed by 0.4 eV per atom on average, and a compound carries its elements' errors in proportion.", "A label such as I1 counts that element's sites, in the structure's order.", "Our list of phases has no other structure of this formula, so none was compared.", "The gap of a halide in r²SCAN+rVV10 is typically 25 to 35% too narrow, by our tests.", "With spin–orbit coupling a gap in r²SCAN+rVV10 is usually too narrow, so it needn't be nearer the real one than the gap without."], "values": {"formation_energy_eV_per_atom": -1.094, "energy_above_hull_meV_per_atom": 78, "cohesive_energy_eV_per_atom": 2.7, "band_gap_eV": 2.05, "gap_is_direct": false, "least_direct_gap_eV": 2.09, "density_g_per_cm3": 4.57, "volume_Å3_per_atom": 46.04, "magnetic_order": "none", "formation_energy_with_spin_orbit_eV_per_atom": -1.081, "band_gap_with_spin_orbit_eV": 1.88, "least_direct_gap_with_spin_orbit_eV": 1.88, "dimensions_of_bonding": 3, "is_polar": true, "nearest_neighbours_Å": {"Hg–I": 2.73, "Sc–I": 2.82, "Cs–I": 3.74}, "neighbours": {"Cs": "6 I (2 at 3.74, 2 at 3.78 and 2 at 3.79 Å) [CsI₆ octahedron, angles 76 to 104°]", "Hg": "4 I (2 at 2.73 and 2 at 3.03 Å) [HgI₄, with angles of 82, 99, 107 and 145°; 2 more I at 3.62 Å]", "Sc": "6 I (2 at 2.82, 2 at 2.88 and 2 at 3.01 Å) [ScI₆ octahedron, angles 80 to 102°]", "I1": "1 Sc at 2.88 Å, 1 Hg at 3.03 Å (Sc–I–Hg 95°) and 1 Cs at 3.79 Å", "I2": "1 Hg at 2.73 Å, 1 Sc at 3.01 Å (Hg–I–Sc 108°) and 1 Cs at 3.78 Å", "I3": "1 Sc at 2.82 Å and 1 Cs at 3.74 Å"}, "lowest_mixture_of_other_formulas": [{"formula": "Cs3Sc2I9", "space_group": "P6_3/mmc", "share_of_atoms": 0.518, "formation_energy_eV_per_atom": -1.636, "structure_is_from": "the Materials Project"}, {"formula": "HgI2", "space_group": "Cmc2_1", "share_of_atoms": 0.333, "formation_energy_eV_per_atom": -0.332, "structure_is_from": "the Materials Project"}, {"formula": "ScI3", "space_group": "R-3", "share_of_atoms": 0.148, "formation_energy_eV_per_atom": -1.437, "structure_is_by_analogy": true}], "energy_above_that_mixture_meV_per_atom": 78}, "structure": {"cell": {"a": 7.446, "b": 14.259, "c": 7.873, "beta": 97.47}, "sites": [["Cs", "2a", 0, 0, 0], ["Hg", "2b", 0, 0.6371, 0.5], ["Sc", "2b", 0, 0.3308, 0.5], ["I", "4c", 0.1598, 0.4767, 0.3159], ["I", "4c", 0.1938, 0.1941, 0.2963], ["I", "4c", 0.2228, 0.793, 0.2298]], "relaxed_in": "r²SCAN+rVV10", "before_relaxation": {"source": "a calculated one from the Alexandria database", "space_group": "C2", "cell": {"a": 7.584, "b": 14.491, "c": 8.327, "beta": 96.74}, "sites": [["Cs", "2a", 0, 0, 0], ["Hg", "2b", 0, 0.6346, 0.5], ["Sc", "2b", 0, 0.3329, 0.5], ["I", "4c", 0.1657, 0.4766, 0.328], ["I", "4c", 0.1963, 0.196, 0.3086], ["I", "4c", 0.2343, 0.7977, 0.2407]]}}, "notes_on_the_results": {"notes": ["Through its 4 I, Hg shares an edge with 1 Sc, and corners with 2 Sc. Through its 6 I, Sc shares an edge with 1 Hg, and corners with 2 Hg. That count leaves out Cs.", "The formation energy is relative to bcc Cs, solid Hg, hcp Sc (ferromagnetic in r²SCAN+rVV10, unlike the real metal; the moments lower that metal by about 40 meV per Sc atom) and solid I₂.", "No moments survive from a start with parallel spins.", "The band gap is indirect, from a point near k = (0, 0.46, 0) to Γ. At their nearest, the two edges' k-points lie 0.20 Å⁻¹ apart. The least direct gap lies at Γ. Here k is in the reciprocal axes of the conventional cell."], "on_the_method": {"known_error": "On compounds with a large volume per atom in our tests, it missed measured formation enthalpies by 0.06 eV per atom and volumes by 1.7% on average. Its competing phases and elements may have used any of our builds. Put on one zero, their energies agreed within 0.13 meV per atom in nine of ten, but about one magnetic run in fifty ended in another state."}}, "run_times": {"relaxation_and_ground_state": ["The learned potential PET-MAD, first guess at the structure, which DFT may not use (9 atoms): 14 s on 4 vCPUs (Intel Xeon).", "Our DFT code, r²SCAN+rVV10 single point, 2 runs (9 atoms, 3×3×3 k-mesh): 20 s and 34 s (spin-polarised) on 4 vCPUs (Intel Xeon).", "Our DFT code, r²SCAN+rVV10 relaxation, 2 runs (9 atoms): 11 s (3×3×3 k-mesh, 11 steps) and 17 s (96 k-points, 2 steps) on 16 vCPUs.", "Our DFT code, r²SCAN+rVV10 single point with band energies (9 atoms, 3×3×3 k-mesh, bands at 67 k-points): 33 s on 16 vCPUs (Intel Xeon).", "Our DFT code, r²SCAN+rVV10 single point with band energies (9 atoms, 3×3×3 k-mesh, bands at 30 k-points): 34 s on 4 vCPUs (Intel Xeon).", "Our DFT code, r²SCAN+rVV10+SOC single point with band energies, 2 runs (9 atoms, 3×3×3 k-mesh): 27 s (bands at 12 k-points) and 37 s (with a search for the band edges over many further k-points) on 16 vCPUs (Intel Xeon).", "Together these used 40 vCPU-minutes."]}}